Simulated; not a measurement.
{"formula": "ZnMnTa2O8", "space_group": "C2", "property": "band gap", "method": {"name": "HSE06, without phonons or spin–orbit coupling, but for the values that name the coupling", "program": "dft", "known_error": "In our tests on 44 magnetic insulators of 3d metals, HSE06 missed the measured gap, mostly an edge of absorption, by 0.7 eV on average, and was usually too wide."}, "notes": ["The least direct gap is taken within one spin.", "HSE06's band edges were sought on its k-mesh, at points where the ground state's bands lie at or near their edges, and where its own levels pointed to a narrower gap. So a place that symmetry doesn't fix is usually taken from those bands, and is only rough.", "Excitations within a partly filled d shell can absorb light far below this gap.", "That is with the moments along c, and is only an estimate, since a magnet's band edges may be other states in the two methods.", "Coordinates of k are in the reciprocal axes of the conventional cell.", "The remaining notes are on the crystal's structure and ground state.", "r²SCAN+U can choose the wrong magnetic order, or give one to a crystal that really has none."], "caution": "The crystal's structure or ground state is in some doubt; see the notes after the results.", "structure": {"cell": {"a": 19.65, "b": 5.599, "c": 4.931, "beta": 105.39}, "sites": [["Zn", "4c", 0.242, 0, 0.2231], ["Mn", "2a", 0, 0.9615, 0], ["Mn", "2b", 0, 0.6627, 0.5], ["Ta", "4c", 0.1248, 0.5047, 0.103], ["Ta", "4c", 0.1214, 0.123, 0.5951], ["O", "4c", 0.0543, 0.7081, 0.2311], ["O", "4c", 0.0539, 0.9176, 0.733], ["O", "4c", 0.0594, 0.188, 0.2158], ["O", "4c", 0.0606, 0.4441, 0.72], ["O", "4c", 0.1694, 0.416, 0.4886], ["O", "4c", 0.1694, 0.2137, 0.9844], ["O", "4c", 0.1874, 0.9359, 0.516], ["O", "4c", 0.1926, 0.6946, 1.028]], "relaxed_in": "r²SCAN+U (U = 1.7 eV on Mn)", "starting_structure": "a calculated one from the Materials Project"}, "values": {"band_gap_eV": 3.09, "gap_type": "indirect", "valence_top_at": "near k = (1.12, 0, −0.23)", "conduction_bottom_at": "Γ", "least_direct_gap_eV": 3.16, "least_direct_gap_at": "near k = (1.12, 0, −0.23)", "band_gap_with_spin_orbit_eV": 3.08, "sizes_of_the_largest_moments_within_atomic_spheres_μB": {"Mn": 2.58}}, "ground_state": {"method": "r²SCAN+U", "program": "dft", "energy_above_hull_meV_per_atom": 70, "band_gap_eV": 1.91, "band_gap_with_spin_orbit_eV": 1.9, "magnetic_order": "ferromagnetic", "kind_of_order_is_decided_in_this_method": false}, "notes_on_the_results": {"notes": ["Both edges belong to the majority spin.", "The gap with spin–orbit coupling is HSE06's, less the 0.01 eV that the coupling takes from the gap in r²SCAN+U on this structure.", "The remaining notes are on the crystal's structure and ground state.", "The crystal's relaxation moved far from the starting structure.", "The magnetic order is undecided, since the lowest states are too close to rank with confidence.", "The gap depends on the order: in r²SCAN+U and on the same k-points, another state, with opposed spins and no net moment, has a gap that is 0.08 eV wider."]}, "run_times": {"this_property": ["HSE06 single point with band energies (24 atoms, 36 k-points, bands at 8 k-points, spin-polarised): 2.0 min on 16 vCPUs (AMD EPYC)."]}}